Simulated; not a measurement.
{"material": "amorphous Si₁₅Sb₁₃Se₄₃.₂Te₂₈.₈", "family": "chalcogenide glasses", "design": {"Ge": 0, "As": 0, "Sb": 13, "Si": 15, "Ga": 0, "chalcogens": {"Se": 60, "Te": 40}}, "nominal_atomic_percent": {"Si": 15, "Sb": 13, "Se": 43.2, "Te": 28.8}, "method": "One small cell of this glass, which a learned potential quenched from the melt. r²SCAN-D3 in the DFT code relaxed the atoms without spin, in a cell whose volume the potential had set, and HSE06 was run on the result. A gap lies between a cell's highest filled and lowest empty levels at Γ. The gap without tail states leaves about four orbitals per hundred atoms out of each band. The formation energy is from the elements' crystals, with no correction. The quench is many orders of magnitude faster than any real melt's, and the glass has no hydrogen or pores, so a deposited film may be denser or lighter. This composition may crystallise or unmix when it is really melted. In tests r²SCAN-D3 lowered the potential's resting cells by 20 to 75 meV/atom, so the potential's structures are approximate. No glass with Sb and without Ge was compared with measurements. In such selenides this potential has given Sb four Se at 2.72 Å, where measured Ge–Ga–Sb–Se glasses have three at 2.58 Å, so this network may be its artefact.", "check_against_measurements": "None of these values has been checked against measurements.", "atoms_in_the_cell": {"Sb": 10, "Se": 34, "Si": 12, "Te": 23}, "shows_crystalline_order": false, "formation_energy_ev_per_atom": -0.169, "relaxation": {"converged": true, "steps": 41, "energy_change_ev": -3.058, "largest_force_left_ev_per_angstrom": 0.02}, "structure_from_the_learned_potential": {"cubic_cell_side_angstrom": 13.853, "positions_angstrom": {"Sb": [[3.161, 3.924, 12.032], [1.7, 9.665, 0.039], [12.943, 4.813, 11.727], [3.08, 13.585, 13.201], [8.651, 12.862, 6.122], [13.315, 12.376, 6.122], [8.113, 3.521, 8.679], [6.297, 10.645, 13.355], [9.058, 6.628, 6.762], [11.29, 7.564, 3.35]], "Se": [[8.279, 13.02, 2.672], [2.554, 2.787, 5.526], [12.712, 3.367, 4.782], [10.041, 11.159, 0.295], [2.029, 7.639, 1.71], [10.564, 3.609, 12.113], [9.628, 2.632, 3.474], [1.743, 13.005, 4.982], [0.419, 4.7, 7.99], [6.884, 9.2, 6.271], [1.979, 6.844, 5.07], [10.111, 9.836, 3.727], [6.956, 1.097, 5.608], [10.63, 11.702, 10.678], [0.61, 8.036, 8.449], [7.146, 4.871, 6.715], [10.371, 10.797, 7.055], [3.925, 6.47, 7.928], [0.874, 12.524, 12.196], [12.467, 8.899, 12.139], [9.524, 5.973, 4.316], [0.259, 1.228, 7.724], [7.004, 9.452, 1.826], [7.879, 12.897, 8.617], [2.762, 4.165, 0.737], [0.681, 11.599, 8.449], [13.699, 9.902, 5.341], [13.112, 5.472, 0.41], [6.488, 11.291, 5.398], [10.533, 1.039, 6.895], [1.589, 0.613, 1.337], [3.437, 9.998, 6.562], [5.687, 7.709, 4.744], [10.134, 7.477, 1.004]], "Si": [[1.213, 9.827, 7.169], [9.222, 11.098, 8.97], [7.826, 1.22, 3.557], [0.045, 13.096, 0.404], [1.471, 5.971, 0.263], [9.262, 9.459, 1.645], [11.181, 1.611, 4.839], [3.826, 7.793, 6.049], [2.154, 0.757, 6.491], [0.456, 3.069, 6.387], [10.487, 10.026, 12.215], [1.735, 6.425, 7.294]], "Te": [[11.496, 7.126, 10.503], [11.192, 1.231, 11.604], [6.099, 2.195, 1.958], [1.891, 6.473, 11.639], [10.633, 4.775, 8.244], [5.943, 4.786, 3.092], [4.78, 8.282, 12.309], [3.446, 9.843, 10.464], [4.847, 2.131, 9.08], [5.032, 12.096, 10.851], [12.0, 13.451, 3.585], [7.237, 13.599, 0.306], [7.024, 5.414, 10.498], [7.763, 9.044, 9.364], [6.168, 1.117, 11.368], [11.717, 0.544, 0.425], [13.701, 10.967, 1.742], [8.489, 8.471, 12.027], [6.694, 3.929, 12.788], [4.038, 13.657, 7.88], [6.336, 6.15, 0.746], [0.878, 2.409, 11.577], [3.827, 11.352, 1.052]]}}, "structure_relaxed_by_dft": {"cubic_cell_side_angstrom": 13.853, "positions_angstrom": {"Sb": [[3.514, 4.377, 11.928], [1.312, 10.08, 0.06], [13.423, 4.935, 12.041], [2.807, 0.043, 13.841], [8.876, 13.077, 6.582], [13.056, 11.984, 6.456], [7.501, 3.16, 7.68], [5.781, 11.223, 13.432], [9.49, 6.725, 6.247], [11.876, 7.691, 3.022]], "Se": [[7.666, 13.34, 2.6], [2.865, 2.0, 5.507], [13.197, 2.372, 4.589], [9.726, 10.827, 0.315], [2.055, 8.096, 1.812], [11.044, 3.827, 12.003], [9.789, 2.722, 3.661], [1.354, 12.425, 4.883], [0.45, 4.027, 7.814], [6.206, 9.516, 5.77], [1.49, 6.428, 4.858], [10.001, 9.346, 3.737], [6.759, 1.382, 5.578], [10.984, 11.773, 10.959], [0.614, 7.309, 8.505], [7.25, 5.234, 6.105], [10.123, 10.884, 7.499], [3.838, 5.957, 7.379], [0.683, 12.861, 12.663], [12.929, 9.026, 12.471], [11.297, 5.768, 4.694], [0.772, 0.578, 7.918], [6.974, 8.87, 1.669], [7.964, 13.308, 9.133], [3.405, 4.711, 0.679], [0.342, 10.94, 8.742], [12.995, 9.448, 5.699], [13.615, 5.299, 0.756], [5.647, 11.774, 5.464], [10.601, 1.188, 7.15], [1.17, 0.948, 1.804], [2.833, 9.551, 6.538], [5.055, 8.034, 4.309], [10.317, 7.101, 0.982]], "Si": [[0.713, 9.275, 7.326], [9.229, 11.474, 9.495], [7.781, 1.622, 3.547], [13.553, 13.359, 0.85], [1.79, 6.318, 0.479], [9.22, 8.979, 1.622], [11.152, 1.339, 4.945], [3.35, 7.507, 5.732], [2.36, 13.74, 6.371], [0.777, 2.28, 6.381], [10.932, 10.015, 12.435], [1.579, 5.807, 7.045]], "Te": [[11.573, 7.491, 9.629], [11.313, 1.304, 11.901], [6.3, 2.896, 1.94], [1.937, 7.072, 11.854], [10.587, 5.293, 8.401], [6.958, 5.486, 2.578], [4.517, 8.324, 11.99], [3.949, 10.047, 9.909], [4.791, 2.659, 8.776], [4.355, 12.477, 11.244], [11.037, 12.875, 4.037], [6.986, 13.795, 0.125], [7.104, 5.422, 9.86], [7.591, 9.67, 10.229], [5.334, 1.898, 11.327], [11.221, 0.465, 0.671], [13.486, 11.111, 2.031], [9.47, 8.065, 11.482], [7.427, 4.142, 12.207], [4.417, 12.768, 7.53], [6.93, 6.522, 13.797], [1.236, 2.732, 11.611], [3.674, 11.599, 1.48]]}}, "run_times": ["a learned potential's quench at 0.5 K/ps in LAMMPS, 4 melts to a run, 4 runs (399 to 400 atoms): 7,233 to 7,275 s each on 4 vCPUs (AMD EPYC).", "a learned potential's quench of 6 small cells in LAMMPS (79 atoms): 258 s on 4 vCPUs (AMD EPYC).", "r²SCAN-D3 relaxation, 6 runs (79 to 82 atoms): 174 to 587 s each on 16 vCPUs (AMD EPYC).", "r²SCAN-D3 single point, 6 runs (79 to 82 atoms): 8 to 16 s each on 16 vCPUs (AMD EPYC).", "HSE06 single point, 6 runs (79 to 82 atoms): 34 to 53 s each on 16 vCPUs (AMD EPYC, Intel Xeon)."]}